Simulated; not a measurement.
{"formula": "Sc6SeO12", "space_group": "R-3", "property": "band gap", "method": {"name": "HSE06, without phonons or spin–orbit coupling, but for the values that name the coupling", "program": "dft"}, "values": {"band_gap_eV": 4.55, "gap_type": "direct", "valence_top_at": "Γ", "conduction_bottom_at": "Γ", "least_direct_gap_eV": 4.55, "band_gap_with_spin_orbit_eV": 4.55}, "structure": {"cell": {"a": 9.091, "c": 8.712}, "sites": [["Sc", "18f", 0.0406, 0.2545, 0.6417], ["Se", "3a", 0, 0, 0], ["O", "18f", 0.0283, 0.2225, 0.3993], ["O", "18f", 0.0399, 0.1841, 0.8875]], "relaxed_in": "r²SCAN", "starting_structure": "a calculated one from the Alexandria database"}, "ground_state": {"method": "r²SCAN", "program": "dft", "energy_above_hull_meV_per_atom": 2, "band_gap_eV": 3.35, "magnetic_order": "none"}, "notes_on_the_results": {"notes": ["Spin–orbit coupling doesn't change the gap in r²SCAN on this structure, and so is taken not to change HSE06's."], "on_the_method": {"known_error": "In our tests on crystals other than halides to which it gave 4 to 6 eV, HSE06 missed 14 measured band gaps by 0.4 eV on average, nearly always too narrow, and 28 edges of absorption by as much, either way."}}, "run_times": {"this_property": ["HSE06 single point with band energies (19 atoms, 28 k-points, bands at 3 k-points): 25 s on 16 vCPUs (AMD EPYC).", "r²SCAN+SOC single point with band energies (19 atoms, 54 k-points, with a search for the band edges over many further k-points): 13 s on 16 vCPUs (AMD EPYC).", "Together these used 10 vCPU-minutes.", "Of these, the runs added for a study of the band edges with spin–orbit coupling (methods run: r²SCAN+SOC) used 3.5 vCPU-minutes.", "A calculation may also rest on runs that weren't added for it."]}}